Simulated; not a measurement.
{"material": "amorphous SiO₂/largely crystalline HfO₂ with an oxide layer of 75% Lu and 25% V", "family": "dipole layers between amorphous silica and largely crystalline hafnia", "design": {"dopant": "Lu", "codopant": "V", "share": 25}, "added_cations_1e14_per_cm2": {"Lu": 5.44, "V": 1.81}, "method": "Learned potentials made this structure. NEP89 quenched the two films, and PET-MAD relaxed them, and then, with every mass set to 25 u, melted the middle of the stack at 5000 K, held it at 3200 K for 4.5 ps, cooled it to 1400 K in 9 ps and then to 100 K, and relaxed it. r²SCAN at 500 eV (PAW, Γ point, dipole correction) then relaxed it for up to 12 steps, towards 0.12 eV/Å. Atoms tagged 0 stayed where the potentials put them, and those tagged 2 moved as one body. The undoped stacks' and crystalline oxides' values were calculated beforehand in the DFT code, with the same PAW files. A threshold shift is the vacuum step of a blank, which is the same stack with a layer of HfO₂, less this stack's.", "check_against_measurements": "This method missed its check: for six elements, differences between mean shifts were 0.32 V off, where 0.25 was allowed and predicting no change gives 0.44. That supports a large change's direction, and not its size. The other quantities are unchecked. No measured shift was compared for Lu. No measured shift was compared for V.", "limits": "There is no silicon channel, gate metal or fixed charge, and the layer was put at the interface by hand. The potentials have no explicit long-range electrostatics. PET-MAD's energies favour large dipoles more than r²SCAN's do, so it probably exaggerates differences between layers. The slab's free faces can set its gap. The melt's height is fixed by an assumed volume for each oxide, which the added thickness mostly repeats.", "note": "This is one small glass. Its step scatters from glass to glass by 0.6 to 1.2 V, depending on the layer, so only the mean of many is a prediction. A state's shares are as the DFT code divides it among the atoms, and another division would give other shares.", "zero_of_the_shifts": "The blank only adds HfO₂ to HfO₂, which should shift nothing, yet its vacuum step lies 0.26 ± 0.05 V from that of the stack with no layer, for an unknown cause. So the zero of these shifts is unsure by about that much, and those from the blank were mostly more negative than the measured ones. This layer's mean shift is negative from the blank and positive from the stack with no layer, so the calculation doesn't show which way it moves a threshold.", "threshold_shift_of_all_cells_V": {"mean": -0.107, "standard_error": 0.081, "cells": 127, "mean_from_the_stack_with_no_layer": 0.166}, "r2SCAN": {"vacuum_step_hafnia_less_silica_eV": -1.946, "slab_gap_eV": 2.23, "highest_filled_state_shares": {"O": 0.9, "Si": 0.02, "Hf": 0.01, "Lu": 0.07, "V": 0.0}, "lowest_empty_state_shares": {"O": 0.27, "Si": 0.0, "Hf": 0.02, "Lu": 0.01, "V": 0.7}, "threshold_shift_V": 0.558, "largest_force_left_eV_per_angstrom": 0.195, "dopants": {"Lu": {"effective_coordination_number": 5.32, "oxygen_bond_angstrom": 2.187, "share_of_its_oxygens_on_Si": 0.45, "share_of_its_oxygens_on_Hf": 0.62}, "V": {"effective_coordination_number": 4.24, "oxygen_bond_angstrom": 1.772, "share_of_its_oxygens_on_Si": 0.0, "share_of_its_oxygens_on_Hf": 1.0}}, "Si_O_Si_bridges": 42, "oxygens_on_one_Si": 12, "O_O_bonds": 0}, "structure_from_the_learned_potentials": {"cell_angstrom": [10.5, 10.5, 29.0], "elements": "O O O Si O O Si Si O O O O O O Si O O Si Si O O O Si O O Si Si Si Si O O O Si Si O O O O O O O O O Si O Si O O O O O O Si Si Si O Si O Si O Si O O Si O Si Si O O O O O O O Hf O O O Hf O O O Hf O O O O Hf Hf Hf O Hf Hf Hf O Hf Hf O Hf O Hf Hf O O O Hf Hf O O O O O Hf O O O Hf O O O Hf Hf O Hf O Hf Hf O O O O O O O O O Hf O O O O O O O Lu O Lu Lu O O O O O Lu V O O O V O O O Lu O Lu O", "tags": "0010101110110011100001100000111101010111100011001100110001111111000011002121222112111212221121211121112122122111121222122221211111122211222212121111111111111111111111", "positions_angstrom": [[1.993, 1.491, 8.714], [4.124, 2.274, 7.317], [1.086, 7.977, 10.092], [9.264, 4.665, 5.793], [8.61, 9.162, 10.027], [5.684, 2.677, 5.286], [4.691, 10.015, 9.442], [3.014, 3.971, 10.891], [5.588, 1.22, 12.553], [8.797, 4.752, 7.348], [6.724, 5.543, 11.526], [7.166, 7.956, 12.092], [2.145, 7.383, 7.777], [10.11, 0.345, 8.47], [5.809, 4.643, 10.577], [8.076, 10.294, 12.225], [3.589, 3.569, 9.438], [0.971, 0.713, 7.707], [4.201, 2.12, 5.711], [4.209, 0.537, 5.349], [8.827, 8.846, 5.803], [3.438, 2.715, 11.855], [8.637, 0.008, 9.057], [0.707, 1.694, 6.424], [6.186, 9.282, 5.782], [2.077, 8.446, 6.545], [9.853, 7.606, 6.112], [4.667, 9.713, 6.17], [4.766, 1.916, 11.363], [2.718, 8.018, 12.266], [8.323, 3.569, 12.79], [6.597, 4.568, 9.106], [0.854, 7.152, 8.742], [9.31, 4.799, 12.955], [7.365, 2.613, 7.417], [5.916, 3.062, 11.002], [4.688, 10.034, 7.759], [3.378, 9.239, 9.993], [9.828, 5.35, 11.512], [0.584, 5.619, 9.146], [1.22, 10.064, 11.592], [10.065, 7.369, 7.739], [2.804, 2.816, 5.138], [7.881, 3.848, 8.334], [4.554, 1.041, 10.026], [0.316, 8.768, 15.644], [1.689, 9.894, 7.149], [1.978, 3.761, 7.415], [9.169, 3.739, 9.547], [4.254, 5.104, 11.034], [3.549, 8.567, 5.869], [7.71, 10.076, 7.806], [2.118, 8.887, 10.994], [10.436, 4.618, 10.208], [2.926, 2.761, 8.284], [8.186, 3.61, 5.12], [1.425, 3.113, 6.03], [6.027, 9.469, 10.25], [7.41, 9.233, 11.139], [6.752, 10.176, 15.109], [2.793, 8.441, 13.849], [8.398, 6.105, 13.56], [1.16, 8.729, 14.227], [6.95, 6.525, 12.786], [9.304, 6.249, 5.376], [7.235, 2.443, 5.794], [7.643, 9.903, 6.195], [7.726, 0.898, 5.504], [8.062, 1.238, 9.899], [1.391, 3.998, 10.84], [0.268, 4.088, 5.46], [0.856, 7.983, 5.561], [8.243, 4.83, 23.828], [4.068, 6.801, 17.774], [1.699, 3.078, 23.452], [0.747, 3.261, 19.233], [8.241, 1.331, 23.823], [0.227, 10.079, 22.066], [9.614, 8.328, 22.353], [3.52, 4.785, 20.127], [9.238, 10.141, 18.148], [0.225, 3.08, 22.064], [7.915, 6.559, 19.852], [6.685, 1.374, 19.92], [6.743, 10.48, 17.82], [2.95, 10.086, 21.868], [4.206, 8.273, 20.165], [1.7, 10.079, 23.454], [1.7, 6.577, 23.447], [6.95, 6.578, 23.456], [6.433, 3.088, 18.022], [2.62, 2.968, 19.821], [4.366, 8.33, 22.35], [2.906, 9.967, 19.765], [2.994, 8.33, 23.82], [7.913, 10.14, 19.716], [10.306, 4.724, 18.181], [9.328, 8.317, 20.219], [6.946, 3.078, 23.452], [4.108, 10.181, 18.177], [5.177, 1.43, 18.322], [10.37, 1.447, 18.484], [0.551, 1.329, 23.88], [4.534, 1.796, 16.249], [2.994, 4.828, 23.818], [9.613, 1.329, 22.352], [7.612, 3.24, 19.875], [5.802, 8.332, 23.88], [5.476, 3.077, 22.062], [3.38, 7.298, 14.842], [9.307, 1.251, 20.212], [1.599, 0.917, 19.309], [8.18, 0.25, 16.243], [2.952, 6.58, 21.864], [9.313, 4.855, 20.165], [5.478, 6.58, 22.066], [4.361, 1.328, 22.352], [0.553, 4.831, 23.878], [2.33, 2.314, 14.907], [8.201, 10.079, 21.869], [6.949, 10.079, 23.452], [9.612, 4.829, 22.353], [8.244, 8.329, 23.826], [0.329, 2.787, 15.016], [0.553, 8.326, 23.879], [2.986, 6.647, 19.484], [4.843, 6.31, 15.722], [6.399, 7.416, 16.502], [9.999, 1.541, 16.469], [1.186, 6.095, 18.612], [3.878, 4.473, 15.756], [8.2, 6.579, 21.87], [0.228, 6.578, 22.058], [5.801, 4.828, 23.877], [4.037, 1.394, 20.198], [8.892, 6.387, 18.1], [4.365, 4.828, 22.348], [5.8, 1.328, 23.879], [2.947, 3.074, 21.865], [2.992, 1.33, 23.828], [6.694, 4.995, 19.917], [8.198, 3.082, 21.868], [6.663, 4.813, 16.068], [5.48, 10.08, 22.06], [0.051, 8.071, 18.381], [7.512, 2.187, 15.707], [10.175, 10.152, 12.984], [8.259, 6.435, 15.874], [3.552, 2.832, 18.105], [1.744, 8.388, 19.6], [1.056, 9.337, 16.929], [10.178, 7.356, 16.124], [3.59, 9.789, 14.085], [5.431, 8.496, 18.08], [3.097, 3.085, 16.266], [10.178, 1.561, 13.624], [9.49, 9.611, 15.11], [8.85, 3.046, 18.282], [7.564, 3.529, 16.708], [6.888, 8.322, 19.561], [9.179, 4.428, 16.344], [1.389, 3.668, 16.756], [5.034, 0.609, 14.537], [0.008, 4.473, 13.973], [7.69, 1.88, 11.844], [5.89, 6.437, 13.97]]}, "structure_after_r2SCAN": {"cell_angstrom": [10.5, 10.5, 29.0], "elements": "O O O Si O O Si Si O O O O O O Si O O Si Si O O O Si O O Si Si Si Si O O O Si Si O O O O O O O O O Si O Si O O O O O O Si Si Si O Si O Si O Si O O Si O Si Si O O O O O O O Hf O O O Hf O O O Hf O O O O Hf Hf Hf O Hf Hf Hf O Hf Hf O Hf O Hf Hf O O O Hf Hf O O O O O Hf O O O Hf O O O Hf Hf O Hf O Hf Hf O O O O O O O O O Hf O O O O O O O Lu O Lu Lu O O O O O Lu V O O O V O O O Lu O Lu O", "tags": "0010101110110011100001100000111101010111100011001100110001111111000011002121222112111212221121211121112122122111121222122221211111122211222212121111111111111111111111", "positions_angstrom": [[1.993, 1.491, 8.714], [4.124, 2.274, 7.317], [0.989, 8.063, 10.036], [9.264, 4.665, 5.793], [8.587, 9.137, 10.026], [5.684, 2.677, 5.286], [4.654, 10.03, 9.402], [3.004, 3.947, 10.898], [5.563, 1.118, 12.488], [8.797, 4.752, 7.348], [6.724, 5.511, 11.431], [6.93, 7.936, 11.988], [2.145, 7.383, 7.777], [10.11, 0.345, 8.47], [5.784, 4.595, 10.534], [7.958, 10.2, 12.204], [3.586, 3.565, 9.442], [0.971, 0.713, 7.707], [4.201, 2.12, 5.711], [4.209, 0.537, 5.349], [8.827, 8.846, 5.803], [3.451, 2.689, 11.848], [8.639, -0.002, 9.06], [0.707, 1.694, 6.424], [6.186, 9.282, 5.782], [2.077, 8.446, 6.545], [9.853, 7.606, 6.112], [4.667, 9.713, 6.17], [4.776, 1.895, 11.326], [2.626, 7.872, 12.094], [8.207, 3.674, 12.85], [6.572, 4.541, 9.069], [0.854, 7.152, 8.742], [9.252, 4.872, 12.857], [7.365, 2.613, 7.417], [5.935, 3.029, 11.002], [4.688, 10.034, 7.759], [3.36, 9.22, 9.934], [9.794, 5.372, 11.418], [0.642, 5.614, 9.145], [1.293, 10.093, 11.569], [10.065, 7.369, 7.739], [2.804, 2.816, 5.138], [7.881, 3.848, 8.334], [4.508, 1.048, 9.988], [0.019, 8.49, 15.387], [1.689, 9.894, 7.149], [1.978, 3.761, 7.415], [9.182, 3.72, 9.517], [4.245, 5.074, 11.047], [3.549, 8.567, 5.869], [7.71, 10.076, 7.806], [2.099, 8.886, 10.911], [10.45, 4.598, 10.164], [2.926, 2.761, 8.284], [8.186, 3.61, 5.12], [1.425, 3.113, 6.03], [5.994, 9.481, 10.159], [7.319, 9.203, 11.075], [6.496, 9.598, 14.876], [2.594, 8.2, 13.687], [8.357, 6.2, 13.393], [0.952, 8.41, 14.029], [6.858, 6.503, 12.679], [9.304, 6.249, 5.376], [7.235, 2.443, 5.794], [7.643, 9.903, 6.195], [7.726, 0.898, 5.504], [8.097, 1.213, 9.948], [1.378, 3.964, 10.839], [0.268, 4.088, 5.46], [0.856, 7.983, 5.561], [7.669, 4.494, 23.477], [3.595, 6.443, 17.458], [1.125, 2.742, 23.101], [0.24, 2.943, 18.944], [7.667, 0.995, 23.472], [-0.347, 9.743, 21.715], [9.04, 7.992, 22.002], [3.032, 4.455, 19.81], [8.782, 9.81, 17.808], [-0.349, 2.744, 21.713], [7.409, 6.224, 19.48], [6.169, 1.062, 19.598], [6.267, 10.152, 17.512], [2.376, 9.75, 21.517], [3.702, 7.96, 19.807], [1.126, 9.743, 23.103], [1.126, 6.241, 23.096], [6.376, 6.242, 23.104], [6.002, 2.704, 17.636], [2.128, 2.643, 19.467], [3.792, 7.994, 21.999], [2.375, 9.636, 19.406], [2.42, 7.995, 23.469], [7.398, 9.821, 19.366], [9.894, 4.391, 17.811], [8.811, 7.984, 19.874], [6.372, 2.742, 23.101], [3.604, 9.882, 17.838], [4.688, 1.093, 18.016], [9.893, 1.151, 18.166], [-0.023, 0.994, 23.529], [4.096, 1.495, 15.921], [2.42, 4.492, 23.467], [9.039, 0.993, 22.001], [7.125, 2.934, 19.511], [5.228, 7.996, 23.529], [4.902, 2.742, 21.711], [3.17, 6.984, 14.587], [8.779, 0.942, 19.856], [1.109, 0.615, 18.97], [7.86, -0.115, 15.937], [2.378, 6.244, 21.513], [8.778, 4.51, 19.838], [4.904, 6.244, 21.714], [3.787, 0.992, 22.001], [-0.021, 4.495, 23.527], [1.804, 2.04, 14.641], [7.627, 9.743, 21.518], [6.375, 9.743, 23.101], [9.038, 4.493, 22.002], [7.67, 7.993, 23.475], [-0.156, 2.716, 14.773], [-0.021, 7.99, 23.528], [2.497, 6.313, 19.163], [4.503, 5.934, 15.533], [5.996, 6.978, 16.452], [9.555, 1.299, 16.165], [0.724, 5.774, 18.3], [3.473, 4.132, 15.393], [7.626, 6.243, 21.519], [-0.346, 6.242, 21.707], [5.227, 4.493, 23.526], [3.521, 1.062, 19.861], [8.473, 6.022, 17.769], [3.791, 4.492, 21.997], [5.226, 0.992, 23.528], [2.373, 2.738, 21.514], [2.418, 0.994, 23.477], [6.179, 4.668, 19.51], [7.624, 2.746, 21.517], [6.248, 4.409, 15.744], [4.906, 9.744, 21.708], [-0.428, 7.735, 18.08], [7.008, 1.746, 15.32], [10.082, 10.044, 12.77], [7.792, 6.138, 15.596], [3.1, 2.526, 17.774], [1.237, 8.042, 19.341], [0.73, 8.997, 16.719], [9.697, 7.165, 15.847], [3.361, 9.549, 14.019], [4.926, 8.189, 17.81], [2.696, 2.742, 15.921], [9.741, 1.512, 13.255], [9.333, 9.478, 14.802], [8.372, 2.763, 17.912], [7.144, 3.112, 16.338], [6.385, 8.007, 19.284], [8.775, 4.049, 15.924], [0.934, 3.43, 16.489], [4.914, 0.292, 14.335], [-0.038, 4.496, 13.845], [7.776, 1.841, 11.937], [5.884, 6.288, 13.93]]}, "run_times": ["melt and quench of 2 cells with the learned potential PET-MAD, 64 runs (166 atoms): 2,154 to 5,784 s each on 4 vCPUs (AMD EPYC, Intel Xeon).", "r²SCAN relaxation, 128 runs (166 atoms): 105 to 1,331 s each on 16 vCPUs (AMD EPYC, Intel Xeon).", "HSE06 single point, 4 runs (166 atoms): 448 to 877 s each on 16 vCPUs (AMD EPYC, Intel Xeon)."]}